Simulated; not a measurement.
{"formula": "TiCrIrGa", "space_group": "F-43m", "property": "Mössbauer parameters", "of": {"nucleus": "193Ir"}, "method": {"name": "r²SCAN", "program": "our DFT code", "known_error": "In our tests its isomer shifts missed 7 measured ones by 0.12 mm/s on average, of a range of 2.5, but none was in an alloy."}, "notes": ["The parameters are for atoms at rest. They are calculated with harder PAW data than usual. Velocities are for the γ ray of 73 keV. The splitting has the sign of eQVzz, for the ground level's tabulated quadrupole moment Q of +751 mb (Stone, IAEA, INDC(NDS)-0833, 2021).", "The hyperfine field rests on the calculated magnetic order, leaves out its orbital and dipolar parts, which can be as large, and isn't given as a value. It has hardly been tested at this nucleus, and may be several times off.", "The isomer shift is against Ir metal, from the density at the nucleus by a straight line that is fitted to the measured shifts of 7 sites. So few sites make the known error itself unsure, and five of them are complex ions, which we calculated in salts of our own choice. We have compared this nucleus's splitting with measurement in only one oxide, where they agreed.", "Spin–orbit coupling is left out, which can move the gradients at and beside Ir. In our tests it moved some heavy elements' by next to nothing, and Bi's in Bi₂Se₃ by over half.", "The gradients are those of the magnetic state, whose order, uneven filling of the orbitals or slight distortion can give a site a gradient or an asymmetry that the structure's symmetry forbids.", "In our repeats, our DFT code's and VASP's largest splittings of this nucleus differed by over a quarter in 8 of 34 crystals.", "A range runs over a site's atoms, which the magnetic state makes differ.", "The remaining notes are on the crystal's structure and ground state.", "r²SCAN puts the magnetic metals Cr, Fe and Co too low in energy beside many of their compounds, so one that has been made can seem unstable, most of all where that element is among its competing phases.", "r²SCAN can give a metal moments that are too large, or that the real one lacks, and can choose the wrong order."], "caution": "The crystal's structure or ground state is in some doubt; see the notes after the results.", "values": {"sites": {"Ir": {"isomer_shift_mm_per_s": {"from": 0.34, "to": 0.52}, "contact_hyperfine_field_T": null}}}, "structure": {"cell": {"a": 6.091}, "sites": [["Ti", "4a", 0, 0, 0], ["Cr", "4c", 0.25, 0.25, 0.25], ["Ir", "4d", 0.75, 0.75, 0.75], ["Ga", "4b", 0.5, 0.5, 0.5]], "relaxed_in": "r²SCAN", "starting_structure": "a calculated one from the Open Quantum Materials Database"}, "ground_state": {"method": "r²SCAN", "program": "our DFT code", "energy_above_hull_meV_per_atom": 96, "magnetic_order": "antiferromagnetic", "kind_of_order_is_decided_in_this_method": false}, "notes_on_the_results": {"notes": ["At Ir the calculation gives a contact hyperfine field of size 25.4 to 63.4 T.", "By Löwdin's projections, Ir's d orbitals hold 7.99 electrons, and dxy + dx²−y² − (dxz + dyz)/2 − dz² is −0.01, with z along the axis of Vzz. These counts move charge from anions to cations, so they compare only between sites with like neighbours, and to about 0.03 electron. A positive imbalance makes Vzz more positive, but uneven p orbitals, which aren't counted, often outweigh it.", "The structure's symmetry would allow no gradient at Ir, but the magnetic order, or a distortion too slight to be shown, breaks that symmetry.", "The remaining notes are on the crystal's structure and ground state.", "The magnetic order is undecided, since the lowest states are too close to rank with confidence.", "In its magnetic order, a distortion strains the crystal by up to 0.3% and shifts atoms by up to 0.06 Å, which is averaged out in the structure that is given.", "Spin–orbit coupling takes the ground state's density of states at the Fermi level from 0.61 to 0.31 per eV per atom. So large a change may come from a sharp peak, and is then unreliable."]}, "run_times": {"this_property": ["Our DFT code, r²SCAN single point with electric field gradients, 2 runs (16 atoms, spin-polarised, 800 eV cutoff): 87 s (432 k-points) and 3.6 min (1,024 k-points) on 16 vCPUs (AMD EPYC).", "Our DFT code, r²SCAN single point (16 atoms, 1,024 k-points, spin-polarised): 57 s on 16 vCPUs (AMD EPYC).", "Together these used 96 vCPU-minutes."]}}